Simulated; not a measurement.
{"formula": "SmBiW2O9", "space_group": "Pnma", "property": "relaxed structure and ground state", "method": {"name": "LAK", "program": "VASP 6.6.1", "in_general": "The crystal is relaxed with density functional theory in VASP, a plane-wave PAW code, using LAK, a meta-GGA functional, with spin. DFT starts from a learned potential's guess (PET-MAD or PET-OMat) where that lies near the starting structure, and from the starting structure too where the guess goes far. A few collinear magnetic orders are tried wherever a moment survives, and the relaxation keeps the starting symmetry unless such an order lowers it. All this is at 0 K, for perfectly ordered crystals, without zero-point energy, spin–orbit coupling, a Hubbard U or long-range dispersion forces. VASP gives the energies, forces and stresses, and our own optimiser moves the atoms and the cell, with the stress corrected for the finite cutoff.", "caveats": ["Sm's empty 4f level may really lie below the conduction band, and narrow the gap.", "Holding 4f in the core can leave false steps in formation energy against La and Lu, which keep it in the valence. We haven't measured them in LAK. A frozen 4f shell overstates the lanthanides' contraction. In our r²SCAN tests against measured cells, insulators' volumes were typically 2% too large with Pr or Nd and 1 to 2% too small with Dy to Tm, against 0.5% too large with Y, La or Lu.", "Spin–orbit coupling, which is left out, may narrow this gap. In our tests on 266 insulators with bismuth, pooled over methods from PBE and r²SCAN to hybrids and G₀W₀, it took 0.45 eV off the gap in the median, and up to 1.7.", "Our PAW files hold the 4f electrons of Sm in the core, as those of a trivalent ion, so its 4f moments and levels are left out unless a method treats that shell by name."]}, "notes": ["Sm is calculated as trivalent, with its 4f electrons held in the core, so their moment and levels are left out.", "Holding 4f in the core can leave false steps in formation energy against La and Lu, which keep it in the valence. We haven't measured them in LAK. A frozen 4f shell overstates the lanthanides' contraction. In our r²SCAN tests against measured cells, insulators' volumes were typically 2% too large with Pr or Nd and 1 to 2% too small with Dy to Tm, against 0.5% too large with Y, La or Lu. Sm's empty 4f level may really lie below the conduction band, and narrow the gap."], "values": {"volume_Å3_per_atom": 14.55, "density_g_per_cm3": 7.65, "formation_energy_eV_per_atom": -2.578, "band_gap_eV": 3.69, "least_direct_gap_eV": 3.78, "magnetic_order_without_4f_moments": "none"}, "structure": {"cell": {"a": 32.541, "b": 5.705, "c": 4.074}, "sites": [["Sm", "4c", 0.1671, 0.25, 0.2303], ["Bi", "4c", 0.028, 0.25, 0.8107], ["W", "4c", 0.2939, 0.25, 0.298], ["W", "4c", 0.4217, 0.25, 0.7976], ["O", "4c", 0.2403, 0.25, 0.2186], ["O", "4c", 0.2978, 0.25, 0.7338], ["O", "4c", 0.4271, 0.25, 0.2326], ["O", "8d", 0.0286, 0.5246, 0.229], ["O", "8d", 0.1114, 0.5044, 0.2282], ["O", "8d", 0.1789, 0.0223, 0.7242]], "relaxed_in": "LAK", "starting_structure": "a measured one from the Crystallography Open Database", "before_relaxation": {"space_group": "Pnma", "cell": {"a": 32.38, "b": 5.664, "c": 3.996}, "sites": [["Sm", "4c", 0.1665, 0.25, 0.236], ["Bi", "4c", 0.0275, 0.25, 0.7956], ["W", "4c", 0.294, 0.25, 0.3001], ["W", "4c", 0.4223, 0.25, 0.7982], ["O", "4c", 0.241, 0.25, 0.225], ["O", "4c", 0.2981, 0.25, 0.74], ["O", "4c", 0.4281, 0.25, 0.238], ["O", "8d", 0.028, 0.5203, 0.2371], ["O", "8d", 0.111, 0.5039, 0.24], ["O", "8d", 0.1787, 0.024, 0.733]]}}, "measured": ["Measured at an unlisted temperature: a = 32.380 Å, b = 5.664 Å and c = 3.996 Å (Li et al., Dalton Transactions, 2011; COD 7016237). The relaxed volume is 3.2% larger. In the measured cell, the relaxed fractional coordinates put every atom within 0.07 Å of its measured place."], "notes_on_the_results": {"notes": ["Relaxed SmBiW₂O₉: space group Pnma, 52 atoms in the primitive cell, 14.55 Å³ per atom, 7.65 g/cm³", "Neighbours: Sm has 7 O at 2.32 to 2.47 Å [2 more O at 3.07 Å]. Bi has 6 O (2 at 2.25, 2 at 2.31 and 2 at 2.84 Å) [2 more O at 3.22 Å]. W1 has 5 O (2 at 1.78, 2 at 1.81 and 1 at 2.30 Å) [WO₅ trigonal bipyramid]. W2 has 6 O (3 at 1.78 to 1.79 and 3 at 2.09 to 2.31 Å) [WO₆ octahedron, uneven bonds, angles 76 to 103°]. O1 and O5 have 1 W at 1.78 to 1.79 Å and 1 Sm at 2.32 to 2.38 Å. O2 and O3 have 2 W (1 at 1.78 and 1 at 2.30 to 2.31 Å) (170 to 173° apart). O4 has 1 W at 2.09 Å and 3 Bi (1 at 2.25, 1 at 2.31 and 1 at 2.84 Å). O6 has 1 W at 1.81 Å and 2 Sm at 2.43 and 2.47 Å. The shortest Bi–W distance is 3.49 Å, Sm–W 3.58 Å and Bi–Bi 3.72 Å.", "DFT ends in this structure both from the starting structure and from a learned potential's guess.", "Formation energy: −2.578 eV per atom, from rhombohedral Sm (space group R-3m, with weak antiferromagnetic 5d moments in LAK), rhombohedral Bi (space group R-3m), bcc W (space group Im-3m) and O₂ molecules.", "Magnetism: no moments survive from a start with parallel spins. Sm's 4f moment is left out, since its 4f electrons are held in the core.", "Band gap (LAK): 3.69 eV, indirect, from a point near k = (0.38, 0.34, 0.5) to a point near k = (0.5, 0, 0.4). The least direct gap is 3.78 eV, at a point near k = (0, 0, 0.43). Spin–orbit coupling, which is left out, may narrow this gap. In our tests on 266 insulators with bismuth, pooled over methods from PBE and r²SCAN to hybrids and G₀W₀, it took 0.45 eV off the gap in the median, and up to 1.7. Here k is in the reciprocal axes of the conventional cell."]}, "run_times": {"this_calculation": ["The learned potential PET-OMat, first guess at the structure, which DFT may not use (52 atoms): 18 s on 4 vCPUs (AMD EPYC).", "VASP, LAK single point, 3 runs (52 atoms): from 26 min (36 k-points) to 3.4 h (18 k-points, spin-polarised, light settings) on 16 vCPUs (AMD EPYC), summing to 6.9 h.", "The learned potential PET-OMat, finite-difference Hessian to precondition DFT's relaxation, 2 runs (52 atoms): 15 to 22 s each on 4 vCPUs (AMD EPYC).", "VASP, LAK relaxation, 2 runs (52 atoms): 37 min (12 k-points, 6 steps) and 92 min (18 k-points, 9 steps) on 16 vCPUs (AMD EPYC).", "VASP, LAK single point with band energies (52 atoms, 20 k-points, bands at 81 k-points): 1.8 h on 16 vCPUs (AMD EPYC).", "Together these used 175 vCPU-hours."]}}